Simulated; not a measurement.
{"title": "The residual resistivity of Ru (hcp) with Mn on sites of Ru, 12.0 for each 100 of all its sites", "composition, at.%": {"Ru": 88.0, "Mn": 12.0}, "the perfect crystal": "Ru (hcp), P6_3/mmc (194)", "series": ["The residual resistivity of Ru (hcp) with Mn on sites of Ru", "The residual resistivity of Ru (hcp) with defects, about 12 for each 100 of all the crystal's sites", "The residual resistivity of metals with Mn on sites of the host, about 12 for each 100 of all the crystal's sites"], "method": "The Kubo–Greenwood formula, summed by our own script on the levels and velocities of plane-wave PAW DFT in VASP 6.6.1, in PBEsol, r²SCAN and LDA, all on structures that PBEsol relaxed at 400 eV on 2×2×2 k-points. Each method has one self-consistent run on each cell, on 8 other inequivalent k-points, at 400 eV, with a Gaussian smearing of 0.1 eV and the PBE PAW datasets Mn and Ru. The moments are collinear and began parallel, but were free to turn over, and no other magnetic order was tried. Each spin's resistivity is fitted alone, and the two are combined in parallel, as if no spin flipped. PBEsol comes first, since r²SCAN tends to overestimate metals' moments. Since weak moments are easily lost, each run's charge first settled without spin, and moments of 3 μB on each Mn then had 20 steps of plain mixing, before Pulay's. The atoms' relaxation lacked that care, and may have had smaller moments or none. The perfect crystal was run without spin. A periodic cell conducts perfectly by itself, so each one's conductivity, as a mean over directions, was summed with an added scattering rate η of 0.1 to 0.5 eV (a Lorentzian's half width), and fitted to 1/(ρ + aη) + cη. The result is the cells' mean ρ, and the extrapolation is our own. The atoms are at rest, so it leaves out phonons, as well as grain boundaries, surfaces, spin–orbit coupling and localisation beyond the cell.", "structures found by": "Three supercells of different shapes each had 192 Ru sites. In each, 23 random Ru atoms were replaced by Mn. Each cell was shaken and relaxed on the learned potential PET-MAD, and PBEsol then relaxed its atoms and its cell. The disorder is frozen in, and wasn't annealed. We didn't calculate whether the crystal would hold so much, or would hold it in this form, so a real film may instead have other defects, clusters or a second phase.", "our tests": "We compared about 680 of our results with about 3 defects for each 100 sites, in PBEsol, with the dilute limit by another method and program, which they needn't match exactly. In hosts with ample carriers, about 530 defects with no spin gave a median of 0.99 times that limit, with four fifths between 0.78 and 1.22 times, and all between 0.3 and 2.5. Another 70 weak scatterers, whose limit is under 5 µΩ·cm, gave 0.8 to 2.3 times, and 34 that were run with spin 0.2 to 1.9. In semimetals and other hosts with few carriers, 46 gave 0.1 to 3.3 times. That leaves out the cases that we call unresolved and ten whose guests lay in another place, and no larger amount was compared. The functionals share these errors, so their spread is no bound on them.", "lab check": "This method narrowly passed its lab check on crystals. r²SCAN (or PBEsol, for three with moments) was off by a factor of 1.32 on average, where our limit for passing is 1.35, against the measured residual resistivities of 21 crystals with 2 to 26% of vacancies or solutes. It gave 0.6 to 1.3 times the measured value, but 3.5 times for one nitride whose perfect crystal is unstable. It put in the right order all ten pairs that differ only in amount, and whose measured values differ by over 20%. None had interstitials or exchanged atoms, and none was of NiAl, TiN, Ru, Mo, Rh or Ir.", "doubts": ["Its moments began parallel, and its electrons' spins never flip. Unaligned moments or spin–orbit coupling could raise the value. r²SCAN tends to overestimate metals' moments.", "Some of these results are doubtful; see the notes after them."], "results": {"PBEsol": {"the same for each spin alone, along the starting moments and against them, as a mean over the cells with spin, µΩ·cm": [6.2, 7.3], "the same for the perfect crystal, which should give zero, µΩ·cm": 0.3, "states at the Fermi level, per eV and atom": 0.82, "the perfect crystal's states there": 0.85, "mean and largest size of an atom's moment, μB": [0.03, 0.54], "each cell's net moment and the sum of its atoms' moments' sizes, μB": [[0.5, 5.3], [1.3, 6.7], [0.9, 7.4]]}, "r²SCAN": {"the same for each spin alone, along the starting moments and against them, as a mean over the cells with spin, µΩ·cm": [39, 82], "the same for the perfect crystal, which should give zero, µΩ·cm": 0.3, "states at the Fermi level, per eV and atom": 0.81, "the perfect crystal's states there": 0.83, "mean and largest size of an atom's moment, μB": [0.49, 2.94]}}, "the methods' range, as % of their mean": 215, "the resistivity over the number of defects for each 100 of all the sites, µΩ·cm": {"PBEsol": 0.28, "r²SCAN": 2.2}, "each element's rough share of the states at the Fermi level within the atoms' spheres, in PBEsol, %": {"Ru": 81, "Mn": 19}, "the relaxed cells, in PBEsol": {"density, g/cm³": 12.3, "the perfect crystal's density, g/cm³": 12.7, "swelling over the perfect crystal with as many sites, % by volume (unsure by 0.5 points or more)": -2.5, "the largest principal strain of any cell against the perfect crystal, at equal volumes, % (unsure by up to 2 points)": 0.1, "rms move of the atoms from their sites, Å": 0.04, "shortest and typical distance from an atom of the first element to the nearest of the second, Å": {"Mn–Mn": [2.49, 2.58], "Mn–Ru": [2.51, 2.55], "Ru–Ru": [2.54, 2.59]}}, "the first cell": {"vectors, Å": [[5.329, -9.23, -8.399], [10.658, -0.001, 8.399], [-5.331, -9.234, 8.403]], "atoms, Å": [["Mn", -0.01, -12.29, 1.03], ["Mn", 4.01, -14.63, 5.26], ["Mn", 5.31, -12.32, 5.24], ["Mn", 4.01, -9.98, 1.07], ["Mn", 4.0, -9.99, 5.23], ["Mn", 4.01, -8.48, 3.15], ["Mn", 2.66, -7.69, 9.46], ["Mn", 7.97, -16.94, 5.27], ["Mn", 6.68, -8.45, -1.06], ["Mn", 5.32, -6.15, 3.16], ["Mn", 5.33, -6.16, 7.35], ["Mn", 9.32, -14.63, 5.25], ["Mn", 8.01, -12.3, 1.06], ["Mn", 6.69, -8.45, -5.21], ["Mn", 10.65, -10.79, 3.13], ["Mn", 10.65, -10.8, 7.35], ["Mn", 7.98, -7.7, -3.14], ["Mn", 6.64, -3.86, 3.15], ["Mn", 10.64, -12.27, 1.05], ["Mn", 10.68, -10.76, -1.05], ["Mn", 6.65, -0.73, 5.29], ["Mn", 11.99, -8.49, -1.1], ["Mn", 1.33, -3.85, -1.04], ["Ru", 1.32, -14.59, 1.06], ["Ru", 2.67, -15.42, 3.22], ["Ru", 1.32, -13.06, 3.14], ["Ru", 0.0, -12.31, 5.25], ["Ru", 1.33, -13.09, 7.36], ["Ru", -1.33, -10.0, 5.26], ["Ru", 0.0, -10.78, 7.36], ["Ru", -2.68, -7.69, 5.25], ["Ru", -1.34, -8.46, 7.37], ["Ru", 2.64, -16.92, 1.1], ["Ru", 3.96, -17.69, 3.2], ["Ru", 5.32, -15.4, 7.32], ["Ru", 2.68, -12.28, 1.07], ["Ru", 4.02, -13.09, 3.21], ["Ru", 2.71, -12.3, 5.24], ["Ru", 4.01, -13.1, 7.29], ["Ru", 1.32, -10.03, 1.03], ["Ru", 2.71, -10.72, 3.15], ["Ru", 1.36, -10.0, 5.25], ["Ru", 2.68, -10.76, 7.33], ["Ru", 1.35, -9.98, 9.46], ["Ru", 2.63, -10.78, 11.58], ["Ru", 0.0, -7.69, 1.05], ["Ru", 1.35, -8.47, 3.15], ["Ru", 0.0, -7.7, 5.26], ["Ru", 1.36, -8.45, 7.38], ["Ru", 0.02, -7.69, 9.48], ["Ru", 1.36, -8.46, 11.6], ["Ru", -1.33, -5.38, 5.26], ["Ru", 0.0, -6.15, 7.37], ["Ru", 4.0, -14.61, 1.08], ["Ru", 5.31, -15.38, 3.19], ["Ru", 2.66, -12.3, -3.14], ["Ru", 4.0, -13.07, -1.03], ["Ru", 6.65, -14.61, 5.24], ["Ru", 7.99, -15.42, 7.28], ["Ru", 5.33, -12.29, 1.07], ["Ru", 6.66, -13.05, 3.15], ["Ru", 6.64, -13.07, 7.32], ["Ru", 5.32, -12.31, 9.43], ["Ru", 6.65, -13.08, 11.54], ["Ru", 4.0, -9.99, -3.14], ["Ru", 5.33, -10.74, -1.02], ["Ru", 5.28, -10.75, 3.18], ["Ru", 5.3, -10.79, 7.29], ["Ru", 3.98, -9.99, 9.44], ["Ru", 5.32, -10.77, 11.55], ["Ru", 2.67, -7.7, -3.15], ["Ru", 4.03, -8.48, -1.02], ["Ru", 2.7, -7.74, 1.08], ["Ru", 2.7, -7.73, 5.24], ["Ru", 3.99, -8.45, 7.35], ["Ru", 3.95, -8.44, 11.55], ["Ru", 9.27, -17.69, 7.32], ["Ru", 1.34, -5.37, 1.04], ["Ru", 2.72, -6.18, 3.16], ["Ru", 1.34, -5.39, 5.26], ["Ru", 2.7, -6.17, 7.38], ["Ru", 6.68, -14.62, 1.07], ["Ru", 8.01, -15.4, 3.19], ["Ru", 0.02, -3.09, 1.03], ["Ru", 1.34, -3.86, 3.16], ["Ru", 5.35, -12.3, -3.13], ["Ru", 6.69, -13.07, -1.0], ["Ru", 9.33, -14.61, 9.44], ["Ru", 0.02, -15.4, 3.16], ["Ru", 7.99, -12.32, 5.23], ["Ru", 9.34, -13.07, 7.34], ["Ru", 8.01, -12.31, 9.43], ["Ru", -1.32, -13.07, 3.13], ["Ru", 6.65, -9.99, 1.04], ["Ru", 8.01, -10.79, 3.12], ["Ru", 6.63, -10.03, 5.24], ["Ru", 8.02, -10.77, 7.33], ["Ru", 6.65, -10.0, 9.43], ["Ru", 7.99, -10.77, 11.54], ["Ru", 6.65, -10.0, 13.65], ["Ru", -2.69, -10.79, 7.36], ["Ru", 5.4, -7.71, -3.15], ["Ru", 5.32, -7.72, 1.09], ["Ru", 6.63, -8.45, 3.15], ["Ru", 5.3, -7.69, 5.22], ["Ru", 6.64, -8.44, 7.33], ["Ru", 5.29, -7.66, 9.43], ["Ru", 6.64, -8.46, 11.54], ["Ru", 5.27, -7.67, 13.65], ["Ru", -4.01, -8.46, 7.36], ["Ru", 4.01, -5.39, -3.15], ["Ru", 5.35, -6.18, -1.04], ["Ru", 4.02, -5.4, 1.08], ["Ru", 4.04, -5.39, 5.27], ["Ru", 4.0, -5.37, 9.44], ["Ru", 5.3, -6.14, 11.56], ["Ru", 10.63, -15.37, 7.33], ["Ru", -2.68, -12.32, 5.27], ["Ru", 3.99, -3.86, -1.04], ["Ru", 2.65, -3.09, 1.05], ["Ru", 4.04, -3.87, 3.17], ["Ru", 2.67, -3.08, 5.27], ["Ru", 4.02, -3.8, 7.41], ["Ru", 9.33, -13.05, 3.11], ["Ru", 1.33, -0.75, 1.08], ["Ru", 2.66, -1.52, 3.17], ["Ru", 6.7, -9.94, -3.13], ["Ru", 8.01, -10.78, -1.02], ["Ru", 0.01, -16.93, 1.07], ["Ru", 10.64, -12.29, 5.24], ["Ru", 1.3, -13.03, -1.02], ["Ru", 9.36, -10.08, 1.04], ["Ru", 9.35, -10.02, 5.23], ["Ru", 9.36, -10.04, 9.42], ["Ru", 0.0, -10.8, 3.13], ["Ru", 9.32, -8.49, -1.06], ["Ru", 7.97, -7.71, 1.02], ["Ru", 9.34, -8.49, 3.13], ["Ru", 7.99, -7.7, 5.24], ["Ru", 9.34, -8.48, 7.34], ["Ru", 7.98, -7.69, 9.44], ["Ru", -1.34, -8.46, 3.14], ["Ru", 1.37, -14.63, 5.25], ["Ru", 8.0, -6.2, -1.1], ["Ru", 6.65, -5.39, 1.1], ["Ru", 7.96, -6.15, 3.14], ["Ru", 6.62, -5.38, 5.22], ["Ru", 7.96, -6.15, 7.34], ["Ru", 6.62, -5.38, 9.43], ["Ru", 7.99, -6.14, 11.55], ["Ru", 11.95, -14.6, 5.25], ["Ru", 2.66, -15.38, -1.04], ["Ru", 5.35, -3.08, 1.08], ["Ru", 5.36, -3.05, 5.27], ["Ru", 6.62, -3.84, 7.37], ["Ru", 11.95, -13.04, 3.12], ["Ru", -1.33, -10.0, 9.47], ["Ru", 5.36, -1.54, 3.19], ["Ru", 9.36, -10.0, -3.12], ["Ru", 11.95, -10.03, 5.25], ["Ru", 2.67, -10.76, -1.03], ["Ru", 10.68, -7.71, 1.01], ["Ru", 11.98, -8.49, 3.14], ["Ru", 10.66, -7.7, 5.24], ["Ru", 1.32, -8.49, -1.05], ["Ru", 9.32, -5.4, 1.03], ["Ru", 10.65, -6.16, 3.13], ["Ru", 9.31, -5.38, 5.24], ["Ru", 10.66, -6.14, 7.35], ["Ru", 9.32, -5.38, 9.44], ["Ru", 0.01, -6.15, 3.15], ["Ru", 2.65, -12.32, 9.47], ["Ru", 9.31, -3.85, 3.15], ["Ru", 7.95, -3.08, 5.23], ["Ru", 9.33, -3.84, 7.34], ["Ru", 7.97, -3.07, 9.44], ["Ru", -1.33, -3.84, 3.15], ["Ru", 7.92, -1.51, 7.32], ["Ru", 11.94, -10.02, 1.01], ["Ru", 13.29, -10.77, 3.15], ["Ru", 5.35, -16.94, 5.28], ["Ru", 13.3, -7.71, 1.01], ["Ru", 4.02, -8.46, -5.25], ["Ru", 6.66, -14.62, 9.43], ["Ru", 13.32, -6.16, 3.14], ["Ru", 11.99, -5.37, 5.26], ["Ru", 2.66, -6.15, -1.04], ["Ru", 10.67, -3.08, 5.26], ["Ru", 3.94, -9.98, 13.65], ["Ru", 10.66, -1.55, 7.35], ["Ru", 14.64, -10.0, 1.04], ["Ru", 5.35, -10.75, -5.24]]}, "notes_on_the_results": {"doubts": ["In LDA a higher range of η moves the value by over 20%.", "The perfect crystal should give zero, but gives 0.27 µΩ·cm in LDA, as the fit can take low transitions between a crystal's own bands for scattering. This value may be too high by about as much.", "The methods differ by over 30%."]}, "run_times": ["relaxations with the learned potential PET-MAD, and not DFT, 4 runs (192 atoms): 36 to 55 s each on 4 vCPUs (AMD EPYC).", "PBEsol test for moments, in VASP, 3 runs (192 atoms): 3,751 to 5,710 s each on 32 vCPUs (AMD EPYC).", "PBEsol relaxation, in VASP, 4 runs (192 atoms): 1,174 to 7,728 s each on 32 vCPUs (AMD EPYC, Intel Xeon).", "r²SCAN single point with optical matrix elements, in VASP, 6 runs (192 atoms): 1,785 to 26,294 s each on 32 vCPUs (AMD EPYC, Intel Xeon).", "PBEsol single point with optical matrix elements, in VASP, 6 runs (192 atoms): 1,512 to 13,136 s each on 32 vCPUs (AMD EPYC, Intel Xeon).", "LDA single point with optical matrix elements, in VASP, 6 runs (192 atoms): 1,938 to 14,196 s each on 32 vCPUs (AMD EPYC, Intel Xeon)."]}